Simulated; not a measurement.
{"formula": "Sr3Sc2TeO9", "space_group": "P-3m1", "property": "electric field gradients and quadrupole couplings", "method": {"name": "r²SCAN", "program": "dft", "known_error": "In our tests on 74 crystals, 83 quadrupole couplings of various elements lay typically 10% from the measured ones, and within 25% four times in five, though small ones can be far off."}, "notes": ["The gradients are for atoms at rest. Vzz is the tensor's principal value of largest size. A coupling is the size of eQVzz/h, for the isotope's tabulated quadrupole moment Q (Stone, IAEA, INDC(NDS)-0833, 2021). A site's number counts its element's sites in the structure's order.", "Spin–orbit coupling is left out, which can move the gradients at and beside Te. In our tests it moved some heavy elements' by next to nothing, and Bi's in Bi₂Se₃ by over half.", "The remaining notes are on the crystal's structure and ground state.", "The gap in r²SCAN is typically 20 to 30% too narrow, by our tests."], "structure": {"cell": {"a": 5.71, "c": 7.01}, "sites": [["Sr", "1a", 0, 0, 0], ["Sr", "2d", "1/3", "2/3", 0.3109], ["Sc", "2d", "1/3", "2/3", 0.8385], ["Te", "1b", 0, 0, 0.5], ["O", "3e", 0.5, 0, 0], ["O", "6i", 0.1582, 0.8418, 0.6572]], "relaxed_in": "r²SCAN", "starting_structure": "a guess, made by putting other elements into another crystal's structure, and relaxing or resizing it with learned potentials"}, "values": {"sites": {"Sr1": {"Vzz_1e21_V_per_m2": 2.14, "asymmetry": 0.0, "isotope": "87Sr", "quadrupole_coupling_size_MHz": 15.8, "highest_NQR_line_MHz": 2.64}, "Sr2": {"Vzz_1e21_V_per_m2": -1.15, "asymmetry": 0.0, "isotope": "87Sr", "quadrupole_coupling_size_MHz": 8.49, "highest_NQR_line_MHz": 1.41}, "Sc": {"Vzz_1e21_V_per_m2": 0.089, "asymmetry": 0.0, "Vzz_axis": "along c", "isotope": "45Sc", "quadrupole_coupling_size_MHz": 0.474, "highest_NQR_line_MHz": 0.102}, "Te": {"Vzz_1e21_V_per_m2": 0.184, "asymmetry": 0.0}, "O1": {"Vzz_1e21_V_per_m2": -1.66, "asymmetry": 0.1, "isotope": "17O", "quadrupole_coupling_size_MHz": 1.03, "highest_NQR_line_MHz": 0.307}, "O2": {"Vzz_1e21_V_per_m2": 9.66, "asymmetry": 0.01, "isotope": "17O", "quadrupole_coupling_size_MHz": 5.98, "highest_NQR_line_MHz": 1.79}}}, "ground_state": {"method": "r²SCAN", "program": "dft", "energy_above_hull_meV_per_atom": 0, "magnetic_order": "none"}, "run_times": {"this_property": ["r²SCAN single point with electric field gradients (15 atoms, 243 k-points): 10 s on 4 vCPUs (AMD EPYC)."]}}